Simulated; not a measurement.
{"formula": "Ti6FeRu", "space_group": "I4/mmm", "property": "magnetocrystalline anisotropy and orbital moments", "method": {"name": "r²SCAN with spin–orbit coupling, in the projected form, by second variation, summed by tetrahedra", "program": "dft", "known_error": "On 20 ferromagnetic metals in our tests, given their measured structures and orders, it had the measured easy direction for 16 and the anisotropy constant within a factor of two for 10, but another order can reverse its sign. r²SCAN has no unique form for spins that can tilt. On 60 random magnets with small cells, in the DFT code but with smearing, older PAW data and coarser k-meshes, the spin–orbit part in its multicollinear form, which we trust less, differed from the projected form's by a median of 21%, and had the other sign for 6. In the projected form, second variation came within 10% of self-consistent runs for 56 of the 58 of those that had both."}, "notes": ["In the calculated order, spins are opposed in half of the Fe–Fe pairs at 4.28 Å and in all at 6.05 Å. The real crystal's pattern can be another.", "The anisotropy is for 0 K, and includes the dipolar energy. We haven't tested the orbital moments against measurements.", "An element's sites are numbered as they come in the structure.", "The remaining notes are on the crystal's structure and ground state.", "r²SCAN puts the magnetic metals Cr, Fe and Co too low in energy beside many of their compounds, so one that has been made can seem unstable, most of all where that element is among its competing phases.", "r²SCAN can give a metal moments that are too large, or that the real one lacks, and can choose the wrong order."], "structure": {"cell": {"a": 4.279, "c": 13.492}, "sites": [["Ti", "4e", 0, 0, 0.2482], ["Ti", "8g", 0, 0.5, 0.1106], ["Fe", "2a", 0, 0, 0], ["Ru", "2b", 0, 0, 0.5]], "relaxed_in": "r²SCAN", "starting_structure": "a calculated one from the Alexandria database"}, "values": {"anisotropy_constant_MJ_per_m3": 0.013, "anisotropy_energy_meV_per_magnetic_atom": 0.01, "easy_axis": "[0 1 −0.07]", "hard_axis": "a", "direction_is_clear_of_the_k_point_error": true, "orbital_moments_μB": {"spins along [0 1 −0.07]": {"Ti2": -0.005, "Fe": 0.019}, "spins along [023]": {"Ti2": -0.005, "Fe": 0.019}}}, "ground_state": {"method": "r²SCAN", "program": "dft", "energy_above_hull_meV_per_atom": 63, "magnetic_order": "antiferromagnetic"}, "notes_on_the_results": {"notes": ["Spin–orbit coupling is added to the collinear state by second variation. In r²SCAN the spin moments within atomic spheres are Ti1 ±0.04; Ti2 ±0.24 and 0.00; Fe ±1.13 μB.", "The easiest direction is [0 1 −0.07]. Spins along [023] cost 0.0101 meV per magnetic atom more, and along a, the hardest, 0.0224. The barrier between the first two is K = 0.0131 MJ/m³, to within about 0.0010 from the k-points and how they are summed. The order has less symmetry than the crystal, and this is for the domain whose spins are reversed by the shortest step along b and kept by that along a.", "In meV per magnetic atom, the energy along [023] less that along [0 1 −0.07] is made of +0.0063 from spin–orbit coupling in second variation with smearing, +0.0010 from removing the smearing and +0.0028 from the dipolar fields between the atoms (without a sample's shape). Half the change in each element's spin–orbit energy is Ti −0.0035, Fe −0.0070, Ru +0.0168. That splits what two elements cause together equally between them, and would add up to the first part if second order were exact.", "Orbital moments are means over a site's atoms, projected on orthogonalised (Löwdin) atomic orbitals, in second variation, and positive where parallel to the atom's spin.", "The dipolar part is summed over the spin density of the run without spin–orbit coupling. It leaves out each atom's field on itself, taking an atom to be all the points that lie nearest to it. With touching spheres as the atoms, it would be +0.0030 meV per magnetic atom, in place of +0.0028.", "In its projected form, r²SCAN sees the spin density only along the direction that is being tested, so a tilt of the spins away from that direction has no exchange field.", "The finest k-mesh has 1,800 points. The directions' energies are summed on it by tetrahedra, which have no smearing but converge more slowly with the k-mesh. The density, the spin and orbital moments and the elements' shares have a Gaussian smearing of 0.1 eV. The PAW data and the cutoff, of 561 eV, are the defaults of the DFT code."]}, "run_times": {"this_property": ["r²SCAN single point (16 atoms, 225 k-points, spin-polarised): 93 s on 8 vCPUs (Intel Xeon).", "NumPy and SciPy, dipolar sum over the spin density: 10 s on 8 vCPUs (Intel Xeon).", "r²SCAN single point with force-theorem magnetic anisotropy, continued from the converged state (16 atoms, 225 k-points, 1,800-point k-mesh for the non-self-consistent bands, spin-polarised): 12 min on 8 vCPUs (Intel Xeon).", "Together these used 1.9 vCPU-hours."]}}